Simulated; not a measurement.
{"formula": "HPOF2", "space_group": "Pbca", "property": "refractive index and optical absorption", "method": {"name": "r²SCAN+rVV10 by independent particles, moved to HSE06's gap, without excitons, local fields, phonons or spin–orbit coupling", "program": "dft", "known_error": "In our tests on three crystals of molecules or rare-gas atoms the refractive index was 6 to 9% too high, partly because their relaxed cells are denser than the measured ones."}, "notes": ["The onsets rest on HSE06's gap, which is too narrow in such crystals, and leave out excitons, which lower a real edge and so take back much of that error, or reverse it. In our two tests, that gap lay 0.3 and 0.4 eV above the measured edge of absorption.", "Coordinates of k are in the reciprocal axes of the conventional cell.", "The remaining notes are on the crystal's structure and ground state.", "In a crystal of molecules, the gap in r²SCAN+rVV10 was typically 35 to 45% narrower than by G₀W₀ in our tests."], "structure": {"cell": {"a": 5.882, "b": 6.232, "c": 14.02}, "sites": [["H", "8c", 0.0764, 0.1529, 0.1837], ["P", "8c", 0.0587, 0.6864, 0.8536], ["O", "8c", 0.2281, 0.5812, 0.7936], ["F", "8c", 0.1108, 0.026, 0.601], ["F", "8c", 0.1582, 0.7155, 0.4461]], "relaxed_in": "r²SCAN+rVV10", "starting_structure": "a calculated one from the Materials Project"}, "values": {"refractive_index_at_long_wavelengths": 1.45, "electronic_permittivity": 2.11, "refractive_index_at_589_nm": 1.46, "refractive_index_at_589_nm_by_polarisation": {"along a": 1.47, "along b": 1.46, "along c": 1.45}, "birefringence_at_long_wavelengths": 0.013, "birefringence_at_589_nm": 0.014, "abbe_number": 80, "onset_of_direct_absorption_at_1_per_μm_eV": 9.14, "onset_above_band_gap_eV": 0.15, "onset_of_direct_absorption_at_10_per_μm_eV": 9.27, "direct_absorption_at_589_nm_per_μm": 0, "efficiency_of_an_ideal_solar_cell_0.5_μm_thick_by_direct_absorption_percent": 0.0}, "ground_state": {"method": "r²SCAN+rVV10", "program": "dft", "energy_above_hull_meV_per_atom": 26, "magnetic_order": "none"}, "notes_on_the_results": {"notes": ["Every transition is moved up by 1.23 eV, which makes the least direct gap 9.01 eV, as in HSE06. The band gap in HSE06 is 8.99 eV, and without phonons nothing is absorbed between the two.", "The transition across r²SCAN+rVV10's least direct gap, at a point near k = (0, 0.07, 0), is weak: its Kane energy 2|p|²/m is 0.15 eV, as a mean over polarisations (0.00 along a, 0.00 along b and 0.46 along c). That is summed over the 2 transitions within about 0.03 eV of the lowest. The first transition at that point whose mean Kane energy is 1 eV or more lies 0.26 eV higher.", "Some polarisation reaches 1 per μm at 9.04 eV, and at 9.21 eV all of them do, a spread of 0.16 eV. By axis, it is first reached at 9.21 eV along a, 9.14 eV along b and 9.04 eV along c.", "Up to 16 eV, the mean ε₂, smoothed by 0.1 eV, has peaks of 2.0 at 9.6 eV, 2.3 at 11.8 eV, 2.2 at 13.5 eV and 1.6 at 15.6 eV."]}, "run_times": {"this_property": ["HSE06 single point with band energies (40 atoms, 12 k-points, bands at 8 k-points): 27 s on 16 vCPUs (AMD EPYC).", "r²SCAN+rVV10 single point with independent-particle optics (40 atoms, 32 k-points, 16-point k-mesh for the optics, 240 bands, k·p interpolation between the k-points): 38 s on 16 vCPUs (AMD EPYC).", "r²SCAN+rVV10 single point with independent-particle optics (40 atoms, 32 k-points, 1 k-point for the optics, 92 empty bands): 18 s on 16 vCPUs (AMD EPYC).", "Together these used 22 vCPU-minutes."]}}